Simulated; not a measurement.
{"formula": "Ca2IrPtN", "space_group": "P4/mmm", "property": "optical response and colour of a metal", "method": {"name": "r²SCAN", "program": "dft", "known_error": "In our tests on 21 metals, its reflectance near 633 nm missed the measured one by 4 percentage points in the median, but by 19 to 28 in copper, TiN and AuAl₂, and in an earlier test by 38 in VN."}, "notes": ["The spectrum is that of independent particles, without local fields or spin–orbit coupling. The free electrons' damping isn't calculated, but taken as 0.1 eV. The transitions between bands are smeared by 0.1 eV, and their lifetimes, which would smooth peaks and dips, are left out.", "A reflectance is a flat surface's at normal incidence, and the colour is that of its mirror reflection in daylight. They and ε are means over polarisations. The film is free-standing and has that mean ε, and the sunlight is AM1.5G. The sphere is far smaller than the wavelength, and a value for a range is a mean over photon energy.", "The lowest plasmon is taken as the first energy at which ε₁ rises through zero with an ε₂ under 2, or under 5 if that zero is sharp. The strongest peak of energy loss can lie far higher."], "values": {"unscreened_plasma_energy_of_free_electrons_eV": 4.41, "least_unscreened_plasma_energy_over_polarisations_eV": 2.14, "polarisation_of_plasmon_and_onset": "along c", "lowest_plasmon_eV": 5.47, "interband_onset_eV": null, "reflectance_percent": {"450 nm": 55, "550 nm": 59, "633 nm": 59, "650 nm": 60}, "permittivity_at_633_nm": {"ε1": -7.1, "ε2": 13}, "interband_ε2": {"0.5 eV": 54, "0.75 eV": 45, "1 eV": 38, "1.25 eV": 31, "1.5 eV": 20, "2 eV": 12, "3 eV": 6.7, "5 eV": 4.2}, "plasmonic_quality_−ε1/ε2_at_633_nm": 0.55, "colour_CIELAB": {"L*": 81, "a*": -1, "b*": 3, "C*": 3}, "sunlight_absorbed_by_an_opaque_piece_percent": 36, "daylight_through_a_10_nm_film_percent": 34, "width_of_hyperbolic_range_eV": 0.0, "absorption_of_a_small_sphere_in_water_um2_per_um3": {"400 to 700 nm": 24, "700 to 1350 nm": 5.2}, "mean_interband_ε2_from_800_to_2500_nm": 37}, "structure": {"cell": {"a": 5.005, "c": 3.703}, "sites": [["Ca", "2e", 0, 0.5, 0.5], ["Ir", "1a", 0, 0, 0], ["Pt", "1c", 0.5, 0.5, 0], ["N", "1b", 0, 0, 0.5]], "relaxed_in": "r²SCAN", "starting_structure": "a calculated one from the Alexandria database"}, "ground_state": {"method": "r²SCAN", "program": "dft", "energy_above_hull_meV_per_atom": 70, "magnetic_order": "none"}, "notes_on_the_results": {"notes": ["The free electrons' plasma energy is 4.41 eV (2.1 across c and 7.0 along c). The plasmon is given for light polarised along c, where the crystal conducts best. That polarisation's ε₁ first rises through zero at 4.70 eV, but with an ε₂ of 3.8 that is too damped to count as a plasmon. With such a loss a zero counts only if its width is under a fifth of its energy, and this one's width is 1.56 eV. The lowest zero that is sharp, or has little loss, is the plasmon at 5.47 eV. By axis, the lowest plasmons are: none under 8 eV (a zero at 0.24 eV is too damped) across c and 5.47 eV (a zero at 4.70 eV is too damped) along c.", "Up to 8 eV, the mean ε₂ of the transitions between bands has a local peak of 5.0 at 5.3 eV. For light polarised along c, the ε₂ of the transitions between bands is already over 1 at 0.3 eV, the lowest energy that is looked at, so no onset is given. A clear window, in which it stays under 1 just above the plasmon, is looked for only where the plasmon lies under 5 eV.", "At 633 nm, by axis, ε is −1.8 + 13i across c and −18 + 12i along c. Depending on the polarisation, it reflects 50% across c and 78% along c, a contrast of 29 points by the unrounded values.", "Between 0.5 and 5 eV, a small sphere of it in water absorbs with its most prominent peak at 3.60 eV, where its cross-section for each volume is 76 μm² per μm³ and ε is −2.8 + 3.8i for the polarisation that absorbs most. The sphere's plasmon needs ε₁ near −3.5 and a small ε₂.", "From 6.03 eV to 6.88 eV, ε₁ is negative for one polarisation and positive for another, and that is the widest of several such stretches. But to count as hyperbolic it has to be larger in size than ε₂ in both, and no such range is 0.05 eV wide. Within that stretch it comes nearest at 6.34 eV, where ε is 0.58 + 4.0i across c and −0.60 + 4.2i along c."]}, "run_times": {"this_property": ["r²SCAN single point with independent-particle optics (5 atoms, 576 k-points, 288-point k-mesh for the optics, 81 bands, k·p interpolation between the k-points): 43 s on 4 vCPUs (AMD EPYC)."]}}